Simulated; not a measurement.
{"formula": "Mg2Rh3Sb", "space_group": "Cmmm", "property": "Bader charges", "method": {"name": "r²SCAN, with Bader's analysis of the density", "program": "our DFT code", "known_error": "In our tests on over 100 crystals, our DFT code's and VASP's mean charges of an element differed by 0.01 e in the median, and by about 0.3 e at most, in perchlorates, where our DFT code's match a calculation with all the electrons."}, "notes": ["Sites are numbered by element in the order of the structure's list, and are given only where an element's atoms differ by 0.05 e or more.", "A Bader charge is not an oxidation state: in a salt it's usually smaller, and in an alloy it also counts how the atoms share the space.", "Our own script averages the atoms' charges, and gives any maximum of the density on a bond between two like atoms of a non-metal or metalloid to those atoms.", "Electrons between the atoms, as in an electride, count as an atom's unless the density has a maximum there.", "The values leave out spin–orbit coupling."], "structure": {"cell": {"a": 4.457, "b": 13.432, "c": 6.188}, "sites": [["Mg", "2a", 0, 0, 0], ["Mg", "2d", 0, 0, 0.5], ["Mg", "4i", 0, 0.3328, 0], ["Rh", "4l", 0, 0.5, 0.2486], ["Rh", "8n", 0, 0.1718, 0.2606], ["Sb", "4j", 0, 0.3425, 0.5]], "relaxed_in": "r²SCAN", "starting_structure": "a calculated one from the Alexandria database"}, "values": {"mean_charges_e": {"Mg": 1.6, "Rh": -1.21, "Sb": 0.44}, "charges_of_unlike_sites_e": {"Rh1": -1.36, "Rh2": -1.14}, "mean_basin_volumes_Å3": {"Mg": 5.3, "Rh": 21.7, "Sb": 16.9}}, "ground_state": {"method": "r²SCAN", "program": "our DFT code", "energy_above_hull_meV_per_atom": 53, "magnetic_order": "none"}, "notes_on_the_results": {"notes": ["The remaining notes are on the crystal's structure and ground state.", "The crystal lies 53 meV per atom above another structure of this formula, one from OQMD in space group P-3m1."]}, "run_times": {"this_property": ["Our DFT code, r²SCAN single point with Bader charges (12 atoms, 480 k-points): 63 s on 4 vCPUs (Intel Xeon)."]}}